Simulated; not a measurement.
{"formula": "Bi2SnF8", "space_group": "C2/m", "property": "band gap under pressure", "method": {"name": "r²SCAN, from cells of slightly less and more volume with the shape and atoms relaxed, at 0 K", "program": "dft", "known_error": "In our tests of r²SCAN on nine mostly stiff crystals without moments, the gap's dE/d ln V was on average 1.0 eV from the measured one and its dE/dP 7 meV per GPa, though a soft crystal's error per GPa can be many times that."}, "notes": ["The slopes leave out spin–orbit coupling, which can change them.", "The remaining notes are on the crystal's structure and ground state.", "Without spin–orbit coupling, the gap in r²SCAN of a compound of Pb, Bi or Po can be far wider than the real one, as it is in PbTe and Bi₂Te₃.", "With spin–orbit coupling a gap in r²SCAN is usually too narrow, so it needn't be nearer the real one than the gap without."], "caution": "Some of these results are doubtful; see the notes after them.", "values": {"gap_slope_with_pressure_meV_per_GPa": 7.3, "gap_slope_with_log_volume_eV": -0.56, "least_direct_gap_slope_with_log_volume_eV": null, "hydrostatic_bulk_modulus_GPa": 77.1}, "structure": {"cell": {"a": 7.122, "b": 10.517, "c": 4.349, "beta": 103.3}, "sites": [["Bi", "4g", 0, 0.3192, 0], ["Sn", "2c", 0, 0, 0.5], ["F", "4h", 0, 0.2386, 0.5], ["F", "4i", 0.359, 0, 0.6867], ["F", "8j", 0.1873, 0.1364, 0.0811]], "relaxed_in": "r²SCAN", "starting_structure": "a calculated one from the Alexandria database"}, "ground_state": {"method": "r²SCAN", "program": "dft", "energy_above_hull_meV_per_atom": 74, "band_gap_eV": 4.46, "band_gap_with_spin_orbit_eV": 3.83, "magnetic_order": "none"}, "notes_on_the_results": {"notes": ["With 2% less and more volume (steps of 0.02 in ln V), and the shape and atoms relaxed, the pressure changes by +1.63 and −1.46 GPa, which is a bulk modulus of 77.1 GPa. Each 1% of volume changes a by 0.31%, b by 0.26% and c by 0.41%, and the angles too.", "The r²SCAN gap changes by +8 meV when squeezed and by −14 meV when stretched, so dE/d ln V is −0.56 eV and dE/dP is 7.3 meV per GPa. The two sides differ, so that slope is rough.", "The least direct gap changes by +29 meV when squeezed and by −40 meV when stretched. Those make no single slope. The squeezed side alone gives a dE/d ln V of −1.44 eV and the stretched side −2.02, and neither counts as a result.", "In this method a strain lowers the structure's energy, so it is mechanically unstable, and these results are for it with its symmetry kept.", "A slope of under 1 eV in the volume is within the method's error, so even its sign is unsure."]}, "run_times": {"this_property": ["r²SCAN relaxation in a fixed cell, 7 runs (11 atoms, 288 k-points): from 8 s (1 step) to 18 s (5 steps) on 16 vCPUs (AMD EPYC), summing to 1.8 min.", "r²SCAN single point with band energies, 3 runs (11 atoms, 72 k-points, bands at 47 k-points): 12 s each on 4 vCPUs (AMD EPYC), summing to 36 s.", "Together these used 30 vCPU-minutes."]}}